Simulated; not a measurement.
{"formula": "Ga2AsP", "space_group": "I-42d", "property": "vacancy", "of": {"defect": "Ga vacancy", "charge": 0}, "method": {"name": "r²SCAN supercell, relaxed in a fixed cell", "program": "dft", "known_error": "In 25 pure metals the vacancy's energy was 0.3 eV from the measured one on average and up to 1.1 eV off, and five vacancies other than O's in compounds with a gap were 0.2 to 1.1 eV too low; no alloy or metallic compound was checked, and of magnetic compounds only two oxides, whose O vacancies were 0.3 and 0.9 eV too high."}, "notes": ["It is in a supercell of 64 atoms that repeats every 11.1 Å.", "In the compound the chemical potential of Ga is at most its element's, and wherever it is lower, the vacancy costs less by as much.", "This functional tends to spread holes that may really be localised, with a distortion and a deep level, and no starting structure was made to localise a single one.", "Only the neutral defect was calculated, though in a crystal with a gap a charged one may cost less.", "The remaining notes are on the crystal's structure and ground state.", "The gap in r²SCAN is typically 20 to 30% too narrow, by our tests."], "caution": "Some of these results are doubtful; see the notes after them.", "structure": {"cell": {"a": 5.558, "c": 11.104}, "sites": [["Ga", "8d", 0.2621, 0.25, 0.125], ["As", "4a", 0, 0, 0], ["P", "4b", 0, 0, 0.5]], "relaxed_in": "r²SCAN", "starting_structure": "a calculated one from the Alexandria database"}, "values": {"formation_energy_with_its_atom_put_in_its_element_eV": 4.23, "the_same_with_no_atom_moved_eV": 4.43, "element_as": "α-Ga (space group Cmce)", "change_of_net_moment_muB": null}, "ground_state": {"method": "r²SCAN", "program": "dft", "energy_above_hull_meV_per_atom": 3, "magnetic_order": "none"}, "notes_on_the_results": {"notes": ["Relaxing moves the nearest atoms: 2 P by 0.12 Å inwards; 2 As by 0.21 Å inwards.", "It has a moment of 1.24 μB. This cell's electrons don't divide between the spins in whole numbers, as a lone defect's would, so its moment is unsure. The crystal's gap in r²SCAN is 1.65 eV, and the vacancy leaves 3.0 holes in the valence band or near it. Electrons or holes crowd the band of so small a cell, and an estimate of that, 0.04 eV, has been taken off the energy.", "A learned potential (PET-OMat) gave DFT its first guess, and found no other low minimum by pushing the atoms around this vacancy. Four further starting structures for DFT had a new bond between two of the vacancy's anions. Those gave no clearly lower form.", "The remaining notes are on the crystal's structure and ground state.", "An estimate puts this formula's other structure higher. It rests on a stored DFT result in the DFT code's r²SCAN+rVV10, shifted by a fit to the scale of the DFT code's r²SCAN. Only the shift depends on a structure that a learned potential relaxed."]}, "run_times": {"this_property": ["The learned potential PET-OMat, relaxations of a supercell with a vacancy (63 atoms, 1 defect position): 39 s on 16 vCPUs (Intel Xeon).", "r²SCAN relaxation in a fixed cell, 11 runs (9 k-points): from 33 s (64 atoms, 4 steps) to 1.9 min (63 atoms, spin-polarised, 4 steps) on 16 vCPUs (AMD EPYC), summing to 14 min.", "r²SCAN single point, 12 runs (63 atoms, spin-polarised): from 52 s (9 k-points) to 1.8 min (16 k-points) on 16 vCPUs (AMD EPYC), summing to 14 min.", "r²SCAN single point, 2 runs (8 atoms): 8 s (72 k-points) and 13 s (128 k-points) on 4 vCPUs (AMD EPYC).", "Together these used 7.6 vCPU-hours.", "Its runs, timed or not, include those on the perfect crystal, but not any shared ones behind its element's energy."]}}